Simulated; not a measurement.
{"formula": "TaV2Sb", "space_group": "P4_2/mmc", "property": "optical response and colour of a metal", "method": {"name": "r²SCAN", "program": "dft", "known_error": "In our tests on 21 metals, its reflectance near 633 nm missed the measured one by 4 percentage points in the median, but by 19 to 28 in copper, TiN and AuAl₂, and in an earlier test by 38 in VN."}, "notes": ["The spectrum is that of independent particles, without local fields or spin–orbit coupling. The free electrons' damping isn't calculated, but taken as 0.1 eV. The transitions between bands are smeared by 0.1 eV, and their lifetimes, which would smooth peaks and dips, are left out.", "A reflectance is a flat surface's at normal incidence, and the colour is that of its mirror reflection in daylight. They and ε are means over polarisations. The film is free-standing and has that mean ε, and the sunlight is AM1.5G. The sphere is far smaller than the wavelength, and a value for a range is a mean over photon energy.", "These are the figures of the magnetic order that is given, and can change much with that order. The plasma energy and colour can be far off if the moments are false.", "The lowest plasmon is taken as the first energy at which ε₁ rises through zero with an ε₂ under 2, or under 5 if that zero is sharp. The strongest peak of energy loss can lie far higher. Over 8 eV ε₁ often grazes zero, so the plasmon can be many eV wide, and another zero could have counted. Its energy hasn't been tested against measurement."], "caution": "The crystal's structure or ground state is in some doubt; see the notes after the results.", "values": {"unscreened_plasma_energy_of_free_electrons_eV": 1.95, "polarisation_of_plasmon_and_onset": "none, as they are those of the mean ε", "lowest_plasmon_eV": 20.41, "interband_onset_eV": null, "reflectance_percent": {"450 nm": 57, "550 nm": 59, "633 nm": 59, "650 nm": 59}, "permittivity_at_633_nm": {"ε1": 4.2, "ε2": 32}, "interband_ε2": {"0.5 eV": 72, "0.75 eV": 54, "1 eV": 47, "1.25 eV": 37, "1.5 eV": 36, "2 eV": 32, "3 eV": 18, "5 eV": 8.4}, "colour_CIELAB": {"L*": 82, "a*": 0, "b*": 2, "C*": 2}, "sunlight_absorbed_by_an_opaque_piece_percent": 40, "daylight_through_a_10_nm_film_percent": 15, "width_of_hyperbolic_range_eV": 0.0, "absorption_of_a_small_sphere_in_water_um2_per_um3": {"400 to 700 nm": 11, "700 to 1350 nm": 3.5}, "mean_interband_ε2_from_800_to_2500_nm": 47}, "structure": {"cell": {"a": 4.999, "c": 5.171}, "sites": [["Ta", "2e", 0, 0, 0.25], ["V", "4k", 0.2427, 0.5, 0.5], ["Sb", "2c", 0, 0.5, 0]], "relaxed_in": "r²SCAN", "starting_structure": "a calculated one from the Open Quantum Materials Database"}, "ground_state": {"method": "r²SCAN", "program": "dft", "energy_above_hull_meV_per_atom": 70, "magnetic_order": "antiferromagnetic", "kind_of_order_is_decided_in_this_method": false}, "notes_on_the_results": {"notes": ["The free electrons' plasma energy is 1.95 eV (1.9 across c and 2.0 along c). The mean ε₁ first rises through zero at 5.54 eV, but with an ε₂ of 7.8 that is too damped to count as a plasmon. The lowest zero that is sharp, or has little loss, is the plasmon at 20.41 eV.", "Up to 8 eV, the mean ε₂ of the transitions between bands has a local peak of 9.4 at 6.4 eV. It is already over 1 at 0.3 eV, the lowest energy that is looked at, so no onset is given. A clear window, in which it stays under 1 just above the plasmon, is looked for only where the plasmon lies under 5 eV.", "The absorption of a small sphere of it in water has no strong, clear peak between 0.5 and 5 eV, but rises to 62 μm² per μm³ by 5 eV. The sphere's plasmon needs ε₁ near −3.5 and a small ε₂.", "From 5.65 eV to 6.54 eV, ε₁ is negative for one polarisation and positive for another, and that is the widest of several such stretches. But to count as hyperbolic it has to be larger in size than ε₂ in both, and no such range is 0.05 eV wide. Within that stretch it comes nearest at 5.92 eV, where ε is 1.5 + 7.2i across c and −1.9 + 8.8i along c.", "The remaining notes are on the crystal's structure and ground state.", "The magnetic order is undecided, since the lowest states are too close to rank with confidence. DFT often gives a metal weak moments that the real one lacks, so this one's may not be real."]}, "run_times": {"this_property": ["r²SCAN single point with independent-particle optics (8 atoms, 686 k-points, 126 bands, k·p interpolation between the k-points, spin-polarised): 2.1 min on 16 vCPUs (Intel Xeon)."]}}